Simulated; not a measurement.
{"formula": "YbAsS", "space_group": "Pnma", "property": "plasma frequency and Fermi velocity", "method": {"name": "r²SCAN", "program": "The DFT code and BoltzTraP2 26.3.1", "known_error": "In our tests on 28 metals, its plasma frequencies missed the measured ones by 13% in the median and were mostly too high, most of all in the magnets Fe and FeSn, at 1.7 and 2.6 times the measured."}, "notes": ["BoltzTraP2 interpolated the bands from 384 irreducible k-points. The sums over the Fermi surface are at 300 K, without spin–orbit coupling. The plasma frequency is Drude's, unscreened. All electrons are taken to have one mean free path λ, which isn't calculated. Correlations that make electrons heavier are left out.", "These are the figures of the magnetic order that is given, and can change much with that order.", "The remaining notes are on the crystal's structure and ground state.", "r²SCAN binds trivalent Yb too weakly, by about 0.6 eV for each Yb atom beyond its usual error, and divalent YbCl₂ by 0.4, in our tests against measurement. It also puts Yb's filled 4f levels too high, which narrows the gap of a compound of divalent Yb or closes it.", "r²SCAN can give a metal moments that are too large, or that the real one lacks, and can choose the wrong order."], "caution": "The crystal's structure or ground state is in some doubt; see the notes after the results.", "structure": {"cell": {"a": 17.472, "b": 3.79, "c": 3.913}, "sites": [["Yb", "4c", 0.1575, 0.25, 0.2809], ["As", "4c", 0.006, 0.25, 0.698], ["S", "4c", 0.3169, 0.25, 0.287]], "relaxed_in": "r²SCAN", "starting_structure": "a calculated one from the Materials Project"}, "values": {"plasma_frequency_eV": 0.95, "rms_fermi_velocity_1e5_m_per_s": 0.69, "resistivity_times_mean_free_path_1e-16_ohm_m2": 48.6, "lowest_plasma_frequency_eV": 0.28, "highest_plasma_frequency_eV": 1.39, "resistivity_times_mean_free_path_along_best_axis_1e-16_ohm_m2": 26.4, "resistivity_times_mean_free_path_along_worst_axis_1e-16_ohm_m2": 432}, "ground_state": {"method": "r²SCAN", "program": "dft", "energy_above_hull_meV_per_atom": 103, "magnetic_order": "antiferromagnetic", "kind_of_order_is_decided_in_this_method": false}, "notes_on_the_results": {"notes": ["The plasma frequency is 1.39 eV along b, 0.83 along c and 0.28 along a, with a root mean square of 0.95. On their own k-mesh, these sums have 1.59 states per eV and atom at the Fermi level.", "The resistivity times λ is 26.4 × 10⁻¹⁶ Ω m² along b, 46.5 along c and 432 along a, with a harmonic mean of 48.6.", "The remaining notes are on the crystal's structure and ground state.", "The magnetic order is undecided, since the lowest states are too close to rank with confidence.", "With an open 4f shell on Yb, the crystal may really have a gap: in our tests r²SCAN left none in NaYbS₂, to which HSE06 gave 2.2 eV."]}, "run_times": {"this_property": ["r²SCAN single point with band energies, 5 runs (12 atoms, 324 k-points, spin-polarised): from 11 min (bands at 320 k-points) to 14 min (bands at 70 k-points) on 16 vCPUs (AMD EPYC), summing to 60 min.", "BoltzTraP2, band interpolation and Boltzmann transport, 3 runs (12 atoms, 14 bands): from 4 s (70 irreducible k-points) to 5 s (384 irreducible k-points) on 4 vCPUs (Intel Xeon), summing to 13 s.", "Together these used 16 vCPU-hours."]}}